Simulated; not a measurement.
{"formula": "Cu2ZnMnTe4", "space_group": "I-42m", "property": "lattice thermal conductivity", "of": {"temperature_K": 300}, "method": {"name": "the phonons' Boltzmann equation with three-phonon, four-phonon and isotope scattering but none by electrons or spins, and wave-like tunnelling between branches, on forces from r²SCAN+rVV10", "program": "The DFT code, phono3py 4.13 and FourPhonon 1.3, with our own scripts for the force constants", "known_error": "In our test on six metals, against the lattice's part in published calculations that have the electrons' scattering, three came within 15% and three were about 2 to 4 times too high, and four carbides and nitrides that we checked for their high values were 4 to 9 times too high."}, "notes": ["The crystal is taken as perfectly ordered, and any mixing of its elements on one kind of site, as in a solid solution, would usually lower the conductivity, and greatly if their masses differ widely.", "The conductivity is a mean over directions, for the perfect lattice as it is at 0 K, whether or not that survives to this temperature.", "The force constants were fitted to the forces in 140 randomly displaced supercells, without the long-range forces of Born charges, which need a gap.", "The forces are those of the ferromagnetic state that was calculated, at 0 K. Heat that the spins carry is left out, and so is their scattering of phonons. That scattering would lower the lattice's part, above all where the spins are disordered.", "The strongest bonds set the cubic forces' share, which says little of a loosely held atom.", "The carriers' medians are weighted by the heat that each mode carries, and that of the free path needn't be the product of the other two. These medians follow whichever modes still carry the heat, so more scattering can raise them.", "Branches are counted from the lowest at each wavevector.", "The phonons' mesh has 1,210 wavevectors, and a listed mode's share of the heat is that of all its equivalent wavevectors together. The modes nearest Γ also stand for the longer waves that the mesh misses, so their shares, and those of the lowest frequencies, depend on the mesh. The four-phonon rates are sampled at random, so the lifetime and share of a mode that is scattered mostly that way can be far off.", "Tunnelling between branches is in the conductivity, and is left out of the shares of the heat and of the medians.", "The heat capacity and the diffusivity too are the vibrations' alone.", "The supercells' electrons are smeared by 0.2 eV, which weakens any anomaly that comes from the Fermi surface.", "Wavevectors q are in the reciprocal axes of the conventional cell.", "The values leave out spin–orbit coupling.", "The remaining notes are on the crystal's structure and ground state.", "r²SCAN+rVV10 can give a metal moments that are too large, or that the real one lacks, and can choose the wrong order."], "caution": "Some of these results are doubtful; see the notes after them.", "structure": {"cell": {"a": 5.974, "c": 11.982}, "sites": [["Cu", "4d", 0, 0.5, 0.25], ["Zn", "2a", 0, 0, 0], ["Mn", "2b", 0, 0, 0.5], ["Te", "8i", 0.2514, 0.2514, 0.3686]], "relaxed_in": "r²SCAN+rVV10", "starting_structure": "a calculated one from the Open Quantum Materials Database"}, "values": {"conductivity_W_per_m_K": 4.1, "conductivity_by_axis_W_per_m_K": {"a": 4.1, "b": 4.1, "c": 4.1}, "isotopically_pure_conductivity_W_per_m_K": 4.1, "conductivity_in_100_nm_grains_W_per_m_K": 2.4, "frequency_below_which_heat_is_carried_in_100_nm_grains_cm-1": {"50%": 35, "90%": 87}, "percent_of_heat_by_the_lowest_three_branches_in_100_nm_grains": 63, "lattice_thermal_diffusivity_mm2_per_s": 2.7, "isochoric_heat_capacity_MJ_per_m3_K": 1.49, "heat_carriers": {"median_free_path_nm": 64, "median_speed_km_per_s": 1.5, "median_lifetime_ps": 42, "percent_of_heat_capacity_that_carries_half_the_heat": 1.5}, "frequency_below_which_heat_is_carried_cm-1": {"50%": 28, "90%": 73}, "percent_of_heat_by_frequency_cm-1": {"0 to 10": 5, "10 to 20": 21, "20 to 30": 27, "30 to 40": 20, "40 to 50": 7, "50 to 60": 6, "60 to 70": 3, "70 to 80": 3, "80 to 90": 3, "90 to 100": 2, "over 100": 4}, "percent_of_heat_by_branch": {"1": 25, "2": 24, "3": 27, "4": 2, "5": 2, "6": 3, "7 to 24": 16}, "modes_that_carry_the_most_heat": [{"branch": 3, "at": "q = (1/11, 0, 1/5)", "equivalent_wavevectors": 8, "frequency_cm-1": 26, "speed_km_per_s": 3.3, "lifetime_ps": 83, "percent_of_heat": 4.8}, {"branch": 3, "at": "q = (1/11, 0, 0)", "equivalent_wavevectors": 4, "frequency_cm-1": 16, "speed_km_per_s": 3.2, "lifetime_ps": 160, "percent_of_heat": 4.7}, {"branch": 3, "at": "q = (1/11, 1/11, 0)", "equivalent_wavevectors": 4, "frequency_cm-1": 25, "speed_km_per_s": 3.4, "lifetime_ps": 120, "percent_of_heat": 3.3}, {"branch": 3, "at": "q = (1/11, 1/11, 1/5)", "equivalent_wavevectors": 8, "frequency_cm-1": 31, "speed_km_per_s": 3.3, "lifetime_ps": 53, "percent_of_heat": 2.7}, {"branch": 3, "at": "q = (0, 0, 1/5)", "equivalent_wavevectors": 2, "frequency_cm-1": 18, "speed_km_per_s": 3.2, "lifetime_ps": 150, "percent_of_heat": 2.5}, {"branch": 1, "at": "q = (1/11, 0, 0)", "equivalent_wavevectors": 4, "frequency_cm-1": 8, "speed_km_per_s": 1.5, "lifetime_ps": 280, "percent_of_heat": 1.8}, {"branch": 2, "at": "q = (1/11, 0, 1/5)", "equivalent_wavevectors": 8, "frequency_cm-1": 11, "speed_km_per_s": 1.5, "lifetime_ps": 130, "percent_of_heat": 1.5}, {"branch": 3, "at": "q = (2/11, 1/11, 1/5)", "equivalent_wavevectors": 16, "frequency_cm-1": 42, "speed_km_per_s": 2.9, "lifetime_ps": 22, "percent_of_heat": 1.4}], "heat_capacity_weighted_anharmonic_linewidth_percent_of_frequency": 1.7, "cubic_forces_at_classical_thermal_displacements_percent_of_harmonic": 27, "four_phonon_percent_of_heat_carrying_phonons_scattering": 25, "tunnelling_percent_of_conductivity": 2}, "ground_state": {"method": "r²SCAN+rVV10", "program": "dft", "energy_above_hull_meV_per_atom": 76, "magnetic_order": "ferromagnetic"}, "notes_on_the_results": {"notes": ["Its phonons live so long that scattering by electrons, which is left out, may well dominate. So the conductivity may be several times too high, and fall too fast with temperature.", "In r²SCAN+rVV10 the crystal has no gap, or one of under 0.1 eV. Heat that electrons carry, which is most of a good metal's, is left out, and so is their scattering of phonons. In our test, InAs, InSb and black phosphorus, whose calculated gaps are under 0.1 eV, came within 13% of their measured conductivities. Cu, TiC and θ-TaN came within 15% of the lattice's part in published calculations that have that scattering, but W was 4 times as high. Al was about 2 to 3.5 times as high as published even without it. TiN, HfN, TaC and NbC, which were checked for their high values, were 4 to 9 times as high as published lattice parts.", "The conductivity would be 37% higher without four-phonon scattering, and unchanged in the relaxation-time approximation.", "Our own correction for the longest sound waves, which phono3py's mesh samples poorly, gives 10% of the conductivity.", "The grains' walls are taken to scatter every phonon. The conductivity in grains includes 0.09 W/(m K) of tunnelling, which was calculated again with the walls' scattering added to the modes' widths.", "By the fitted force constants, the lowest optical mode at Γ is 52 cm⁻¹, moving the atoms mostly perpendicular to c, with 62% of its kinetic energy on Te, 20% on Cu and 15% on Mn; and the lowest mode of the waves that double the cell, at q = (1/2, 0, 1/2), is 31 cm⁻¹, with 64% of its kinetic energy on Te, 20% on Cu and 14% on Zn. Under 40 cm⁻¹ the fit can be off by tens of cm⁻¹, and can hide a weak instability. A mode can be low because its atoms are heavy, so these shares needn't show which atom is held most loosely.", "A separate calculation of its harmonic spectrum, by frozen waves, found no imaginary mode at its own wavevectors."]}, "run_times": {"this_property": ["Drawing of randomly displaced supercells: 1 s on 4 vCPUs (AMD EPYC).", "r²SCAN+rVV10 single point, 144 runs (spin-polarised): from 24 s (24 atoms, 32 k-points) to 2.4 min (40 atoms, 3×3×3 k-mesh) on 16 vCPUs, summing to 2.5 h.", "phono3py and FourPhonon, phonon Boltzmann transport with three-phonon scattering and randomly sampled four-phonon processes, after a fit of force constants to given forces (8 atoms, 1,210 three-phonon q-points): 2.7 min on 16 vCPUs (AMD EPYC).", "Together these used 41 vCPU-hours."]}}